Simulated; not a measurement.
{"formula": "Hf2CrPd", "space_group": "P4/mmm", "property": "Bader charges", "method": {"name": "r²SCAN, with Bader's analysis of the density", "program": "our DFT code", "known_error": "In our tests on over 100 crystals, our DFT code's and VASP's mean charges of an element differed by 0.01 e in the median, and by about 0.3 e at most, in perchlorates, where our DFT code's match a calculation with all the electrons."}, "notes": ["A Bader charge is not an oxidation state: in a salt it's usually smaller, and in an alloy it also counts how the atoms share the space.", "Our own script averages the atoms' charges, and gives any maximum of the density on a bond between two like atoms of a non-metal or metalloid to those atoms.", "Electrons between the atoms, as in an electride, count as an atom's unless the density has a maximum there.", "The values leave out spin–orbit coupling.", "The remaining notes are on the crystal's structure and ground state.", "r²SCAN puts the magnetic metals Cr, Fe and Co too low in energy beside many of their compounds, so one that has been made can seem unstable, most of all where that element is among its competing phases.", "r²SCAN can give a metal moments that are too large, or that the real one lacks, and can choose the wrong order."], "structure": {"cell": {"a": 3.216, "c": 6.716}, "sites": [["Hf", "2g", 0, 0, 0.2394], ["Cr", "1c", 0.5, 0.5, 0], ["Pd", "1d", 0.5, 0.5, 0.5]], "relaxed_in": "r²SCAN", "starting_structure": "a calculated one from the Alexandria database"}, "values": {"mean_charges_e": {"Hf": 1.14, "Cr": -0.83, "Pd": -1.44}, "mean_basin_volumes_Å3": {"Hf": 15.3, "Cr": 17.3, "Pd": 21.5}}, "ground_state": {"method": "r²SCAN", "program": "our DFT code", "energy_above_hull_meV_per_atom": 97, "magnetic_order": "ferromagnetic"}, "repeats": [{"of": "Bader's analysis", "report": ["The program critic2 divided VASP's r²SCAN density of our DFT code's structure among the atoms by Bader's method.", "Bader charges, in e, as each element's mean: Hf +1.08, Cr −0.75 and Pd −1.41."]}], "run_times": {"this_property": ["Our DFT code, r²SCAN single point with Bader charges (4 atoms, 3,072 k-points, spin-polarised): 96 s on 4 vCPUs (AMD EPYC)."]}}